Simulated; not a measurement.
{"formula": "YRuO3", "space_group": "Pnma", "property": "orbital make-up of the electronic states", "method": {"name": "r²SCAN, with Löwdin's projections of the states", "program": "our DFT code", "known_error": "In our tests on 61 crystals, our DFT code and VASP agreed within 0.05 eV on a centre and 1 point on a share nine times in ten, but another choice of orbitals often changes a share by 10 to 60% of itself, and typically moves a centre by 0.1 eV, or by 0.3 for an early metal's d and 0.7 for a metal's p."}, "notes": ["Our DFT code projects the states on free atoms' orbitals, made orthogonal by Löwdin's method, and our own script averages over energy, so counts and shares are approximate.", "A shell's centre is the mean energy of the middle 80% of its filled states, over all its element's atoms, and its marks are the means around their 10% and 90% points. Its count includes its share of the bonds, so a formally empty shell has one too.", "What a shell has below the lowest energy that is counted, as in the 2s bands of N, O and F, is left out, so its count can be short.", "Energies are from the valence-band top, and states are counted down to −12 eV. A shell may have gaps between its marks, so its centre is a mean and needn't be a level. Weight in a distant band can pull a mark far out, and the centre too.", "The shares of the highest filled and the lowest empty state are means over any states that are degenerate with them. Those within 0.3 eV can differ, since a flatter band nearby can outweigh that state.", "The rest of the states lies in shells that aren't named, such as most elements' outer s, or in no orbital, as between the atoms. Most metals' empty p shells aren't projected on, so their neighbours' counts and shares take in part of that weight.", "The d shell of Y is wide enough to take in part of the neighbours' states, so its weight in the filled states can be too high.", "The remaining notes are on the crystal's structure and ground state.", "r²SCAN can choose the wrong magnetic order, or give one to a crystal that really has none."], "caution": "The crystal's structure or ground state is in some doubt; see the notes after the results.", "structure": {"cell": {"a": 5.897, "b": 7.504, "c": 5.168}, "sites": [["Y", "4c", 0.0809, 0.25, 0.4678], ["Ru", "4a", 0, 0, 0], ["O", "4c", 0.4403, 0.25, 0.6303], ["O", "8d", 0.1877, 0.5583, 0.6774]], "relaxed_in": "r²SCAN", "starting_structure": "a calculated one from the Materials Cloud three-dimensional crystals database, as copied in the data set Massive Atomic Diversity"}, "values": {"filled_shells": {"Y 4d": {"electrons_per_atom": 1.2, "centre_eV": -5.13, "lower_mark_eV": -6.9, "upper_mark_eV": -2.1}, "Ru 4d": {"electrons_per_atom": 6.3, "centre_eV": -2.76, "lower_mark_eV": -6.8, "upper_mark_eV": -0.3}, "O 2p": {"electrons_per_atom": 4.9, "centre_eV": -4.83, "lower_mark_eV": -6.8, "upper_mark_eV": -2.5}}, "shares_within_0.3_eV_of_the_valence_band_top_percent": {"Ru 4d": 74, "O 2p": 22, "Y 4d": 2, "the rest": 2}, "shares_within_0.3_eV_of_the_conduction_band_bottom_percent": {"Ru 4d": 74, "O 2p": 21, "Y 4d": 3, "the rest": 2}, "shares_of_the_highest_filled_state_percent": {"Ru 4d": 74, "O 2p": 22, "Y 4d": 3, "the rest": 2}, "shares_of_the_lowest_empty_state_percent": {"Ru 4d": 75, "O 2p": 19, "Y 4d": 4, "the rest": 2}}, "ground_state": {"method": "r²SCAN", "program": "our DFT code", "energy_above_hull_meV_per_atom": 76, "magnetic_order": "antiferromagnetic"}, "notes_on_the_results": {"notes": ["The remaining notes are on the crystal's structure and ground state.", "Without a U, the gap in r²SCAN of a compound with moments on an open d shell can be several times too narrow.", "The ground state leaves out spin–orbit coupling, which is strong on Ru, and can change or remove the moments, and with them the order and any gap."]}, "run_times": {"this_property": ["Our DFT code, r²SCAN single point with density of states (20 atoms, 120 k-points, 880-point k-mesh for the density of states, spin-polarised): 47 s on 16 vCPUs (AMD EPYC)."]}}